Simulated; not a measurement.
{"formula": "CoSb2S2O4F12", "space_group": "P-1", "property": "Bader charges", "method": {"name": "r²SCAN+U+rVV10 (U = 2.3 eV on Co), with Bader's analysis of the density", "program": "our DFT code", "known_error": "In our tests on over 100 crystals, our DFT code's and VASP's mean charges of an element differed by 0.01 e in the median, and by about 0.3 e at most, in perchlorates, where our DFT code's match a calculation with all the electrons."}, "notes": ["Sites are numbered by element in the order of the structure's list, and are given only where an element's atoms differ by 0.05 e or more.", "A Bader charge is not an oxidation state: in a salt it's usually smaller, and in an alloy it also counts how the atoms share the space.", "Our own script averages the atoms' charges, and gives any maximum of the density on a bond between two like atoms of a non-metal or metalloid to those atoms.", "The values leave out spin–orbit coupling.", "The remaining notes are on the crystal's structure and ground state.", "In our tests on five chlorides and bromides, the gap in r²SCAN with a U was up to 1.5 eV too narrow. We have tested no fluoride, whose gap may be several eV too narrow.", "r²SCAN+U+rVV10 can choose the wrong magnetic order, or give one to a crystal that really has none."], "caution": "The crystal's structure or ground state is in some doubt; see the notes after the results.", "structure": {"cell": {"a": 4.913, "b": 7.674, "c": 8.28, "alpha": 97.97, "beta": 90.69, "gamma": 97.92}, "sites": [["Co", "1a", 0, 0, 0], ["Sb", "2i", 0.4656, 0.7628, 0.2372], ["S", "2i", -0.0267, 0.6782, 0.7018], ["O", "2i", 0.1055, 0.7928, 0.8458], ["O", "2i", 0.2958, 0.2891, 0.342], ["F", "2i", 0.1957, 0.9132, 0.1896], ["F", "2i", 0.2639, 0.7022, 0.417], ["F", "2i", 0.2575, 0.5743, 0.1], ["F", "2i", 0.2641, 0.3805, 0.734], ["F", "2i", 0.3274, 0.0396, 0.6395], ["F", "2i", 0.3522, 0.1632, 0.9553]], "relaxed_in": "r²SCAN+U+rVV10 (U = 2.3 eV on Co)", "starting_structure": "a measured one from the Crystallography Open Database"}, "values": {"mean_charges_e": {"Co": 1.58, "Sb": 3.4, "S": 2.54, "O": -1.24, "F": -0.71}, "charges_of_unlike_sites_e": {"O1": -1.27, "O2": -1.2}, "mean_basin_volumes_Å3": {"Co": 9.1, "Sb": 8.2, "S": 13.2, "O": 17.1, "F": 15.2}}, "ground_state": {"method": "r²SCAN+U+rVV10", "program": "our DFT code", "energy_above_hull_meV_per_atom": 20, "magnetic_order": "ferromagnetic", "kind_of_order_is_decided_in_this_method": false}, "notes_on_the_results": {"notes": ["The remaining notes are on the crystal's structure and ground state.", "Its volume ends 7% smaller than in the measured structure from which it began. The calculation leaves out thermal and zero-point expansion.", "The magnetic order is undecided, since the lowest states are too close to rank with confidence."]}, "run_times": {"this_property": ["Our DFT code, r²SCAN+U+rVV10 single point with Bader charges (21 atoms, 144 k-points, spin-polarised): 69 s on 16 vCPUs (AMD EPYC)."]}}